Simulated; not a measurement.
{"formula": "SrZrF6", "space_group": "Cmme", "property": "point defect", "of": {"defect": "Li on Sr's site"}, "method": {"name": "r²SCAN supercell at one k-point, searched from several starting structures in PBEsol, corrected for its size, and set against HSE06's band edges", "program": "VASP 6.6.1, with our DFT code for the band edges and the permittivity, and pydefect 0.10.1 for the correction", "known_error": "Twenty-four acceptors' levels were 0.26 eV from measured ones on average, and mostly too deep; formation energies were 0.5 eV off for Schottky and Frenkel pairs, nearly all in halides, and a like calculation of neutral oxygen vacancies was 0.8 eV off."}, "notes": ["Charges from +3 to −1 were calculated, in a supercell of 96 atoms whose images lie 10.7 Å apart. There, at one mean-value k-point, away from Γ, VASP relaxed 14 defect structures with PBEsol, and then, with r²SCAN, the best at each charge that the defect held. A relaxation stops, often at its first step in the second functional, once it is predicted to gain under 4 meV more in the first or 8 meV in the second, and that gain is counted. One that runs out of steps may have up to 50 meV left. The size correction (after Kumagai and Oba) uses a static permittivity of 8.4 to 14.4 by axis.", "The remaining notes are on the crystal's structure and ground state.", "The gap of a halide in r²SCAN is typically 25 to 35% too narrow, by our tests."], "caution": "Some of these results are doubtful; see the notes after them.", "structure": {"cell": {"a": 7.55, "b": 10.946, "c": 5.332}, "sites": [["Sr", "4g", 0, 0.25, 0.4531], ["Zr", "4a", 0.25, 0, 0], ["F", "8m", 0, 0.0764, 0.1543], ["F", "16o", 0.1888, 0.1281, 0.7385]], "relaxed_in": "r²SCAN", "starting_structure": "a calculated one from the Materials Project"}, "values": {"host_band_gap_eV": 8.72, "stable_charges": [1, 0, -1], "transition_levels": [{"charges": "+1/0", "above_valence_band_eV": 0.79, "below_conduction_band_eV": 7.93}, {"charges": "0/-1", "above_valence_band_eV": 0.98, "below_conduction_band_eV": 7.74}], "formation_energy_with_fermi_level_at_valence_band_top_eV": {"+1": 1.77, "0": 2.56, "-1": 3.54}, "formation_energy_with_fermi_level_in_mid_gap_eV": -0.82, "growth_for_these_energies": {"favours_the_defect": "most", "chemical_potentials_from_elements_at_0_K_eV": {"Li": -5.41, "Sr": -10.91}, "in_equilibrium_with": ["F₂ gas at 1000 K and 1 bar", "solid ZrF₄ from the Materials Project", "solid Li₂ZrF₆ from the Materials Project"]}, "unpaired_electrons": {"+1": 0, "0": 1, "-1": 0}, "capture_of_a_carrier": {"charge_before": 0, "captures": "electron", "zero_phonon_line_eV": 7.74, "relaxation_energy_eV": 3.32, "mean_phonon_energy_meV": null, "huang_rhys_factor": null, "classical_barrier_to_nonradiative_capture_eV": null, "emission_peak_if_radiative_eV": 4.43, "emission_width_at_300_K_eV": 1.1}}, "ground_state": {"method": "r²SCAN", "program": "our DFT code", "energy_above_hull_meV_per_atom": 0, "magnetic_order": "none"}, "notes_on_the_results": {"notes": ["Aligned by the mean electrostatic potential, HSE06's valence-band top lies 1.05 eV below r²SCAN's, and its conduction-band bottom 0.50 eV above r²SCAN's, whose gap is 7.17 eV with the supercell's settings. Unless it is said below, a deep level stays put while those edges move, so its depth changes by that edge's shift.", "At a charge of −1, it has 4 F at 1.94 Å, where Sr had 10 F at 2.48 to 2.89 Å (of which 6 F are now 3.46 to 3.58 Å away), and lies 1.2 Å off the site. At a charge of 0, with one unpaired electron and 90% of the atoms' spin on two F, it has 4 F at 1.99 to 2.15 Å, where Sr had 10 F at 2.48 to 2.89 Å (of which 6 F are now 2.85 to 3.48 Å away), and lies 1.1 Å off the site. At a charge of +1, it has 4 F at 2.00 to 2.04 Å, where Sr had 10 F at 2.48 to 2.89 Å (of which 6 F are now 2.77 to 3.49 Å away), and lies 1.4 Å off the site, and one F atom has moved 1.5 Å towards the defect's site, and two F have formed a bond of 1.44 Å.", "At a charge of 0 the defect can capture an electron from the conduction-band bottom, which frees 7.74 eV. The atoms then rearrange, by 8.8 amu^½ Å in mass-weighted distance, and give 3.32 eV to phonons, so the emission peaks at 4.43 eV. Of that relaxation, 0.59 eV is the correction for the cell's size, mostly for the ions' polarisation beyond it. The motion and its forces are only those within the cell. An atom moves by 1.5 Å or more, so that distance is too long if a like site lies nearer. By the forces that set off that motion, the phonons' mean energy is 48 meV, and so the Huang–Rhys factor is 69. That makes the band 0.94 eV wide at half its height in the cold, and 1.10 eV at 300 K. The two states' parabolas cross 1.5 eV up, which is the classical barrier to capture without light. Any error in HSE06's gap passes into these energies. One pair of parabolas doesn't describe so long a move, so the phonons' energy, the Huang–Rhys factor and the barrier can't be trusted. The electron is taken from its band's edge, though by this method it first traps itself in this crystal, by 1.41 eV, which would lower the zero-phonon line by as much. In our tests in GaN, this method's emission peaks were 0.15 to 0.9 eV too low.", "F₂ is taken as no richer than at 1000 K and 1 bar, and all else is at 0 K. With the Fermi level less than 5.18 eV below the conduction-band bottom its energy is below zero, so it would form until it had pushed the Fermi level back.", "The level (+1/0) lies inside r²SCAN's own valence band, and would leave the gap if it moved with that edge to HSE06's. By this method, the last hole at a charge of +1 is bound hardly more deeply, if at all, than one that traps itself in the perfect crystal, which gains 1.87 eV with its self-interaction avoided. So it may belong or pass to the host, and that charge may not be stable. The charge 0 is stable by only 0.09 eV, which is within this method's error, so it may not be stable at all. This Li has no valence electron left to give once the defect's charge is −1, so at +1 the further holes are on the host's atoms. Only the nearest neighbours are listed, so longer bonds may be left out. HSE06 often makes so wide a gap too narrow, by a few tenths of an eV or, in the widest, by over 2 eV, so levels may lie further from one edge or both than is given, and one just inside the true gap may be missed. The edges' error also passes into the formation energies of charged states, and of those with a shallow or localised carrier."]}, "run_times": {"this_property": ["Our DFT code, r²SCAN single point (16 atoms, 54 k-points): 13 s on 4 vCPUs (Intel Xeon).", "Our DFT code, HSE06 single point with band energies (16 atoms, 36 k-points, bands at 1 k-point): 53 s on 16 vCPUs (Intel Xeon).", "Our DFT code, r²SCAN single point with band energies (16 atoms, 90 k-points, bands at 4 k-points): 15 s on 4 vCPUs (Intel Xeon).", "Our DFT code, r²SCAN DFPT Γ-point phonons, permittivity and Born charges with their ground state (16 atoms, 54 k-points, further k-points of its own for the field's response): 24 s on 16 vCPUs (AMD EPYC).", "pydefect, finite-size charge corrections, 15 runs: 2 to 4 s each on 4 vCPUs, summing to 34 s.", "Its runs, timed or not, include those on the perfect crystal, and any on an element, but not those behind its hull of competing phases."]}}